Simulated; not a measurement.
{"material": "amorphous C₈₆B₈H₆ at 3.199 g/cm³", "family": "covalent amorphous films", "design": {"base": "C", "second": "H", "second_percent": 6, "third": "B", "third_percent": 8, "fourth": null, "fourth_percent": 0, "packing": 98}, "nominal_atomic_percent": {"B": 8.0, "C": 86.0, "H": 6.0}, "method": "One cell of this glass, which learned potentials quenched from the melt and DFT then relaxed. One cell's values scatter about the glass's. Springs hindered gas molecules from forming while it was hot, and where there is Si they also hinder any O from bonding to C or H. The density is an input. So fast a quench leaves far more dangling bonds than a real film has, and the composition may really crystallise or unmix. VASP then calculated the cells in r²SCAN+rVV10 at one k-point, without spin. A cell counts as relaxed if no force is over 0.15 eV/Å. A learned potential proposes how the ions follow a strain or a field, and directions in which it slides are pinned. That can leave one cell's modulus a fifth too high. The moduli are Voigt's averages, an upper bound. Neighbours are counted within 0.4 Å of the sum of their covalent radii but not across four-membered rings, and their means are over the atoms other than hydrogen. The mean bond length averages each kind of bond's median, and leaves out bonds to hydrogen. The formation energy is from the elements' crystals and molecules, whose runs had their own cutoff and k-meshes, with no correction. The electrons' responses are plain r²SCAN's. The spectrum is of independent electrons on a finer mesh, with the empty bands raised by HSE06's shift. The index is at 633 nm, from ε∞ in a finite field, with that spectrum's dispersion. A defect's absorption can pull a cell's index below √ε∞.", "check_against_measurements": {"summary": "Against measurements on deposited films, at their measured densities, this method's mean error, and its root-mean-square error in a change, were: Young's modulus 15% high and 31% (9 cases, and 4 with no value); index 31% high and 76% (10 cases, and 7 with no value); dielectric constant κ 4% low and 23% (13 cases, and 1 with no value). Over amorphous materials of all sorts, they were 1% high and 2% for 50 bond lengths, and 1% high and 13% for 53 coordination numbers. The index did no better than predicting no change. No formation energy or thermal conductivity was compared.", "properties": {"Young's modulus": {"bar": "missed, with an error in a change of 31%, against a bar of 22% and 143% for predicting no change", "least_change_taken_as_resolved": "37%"}, "dielectric constant κ": {"bar": "missed, with an error in a change of 23%, against a bar of 15% and 40% for predicting no change", "least_change_taken_as_resolved": "27%"}, "mean bond length": {"bar": "missed, with an error in a change of 2.7% among films, against a bar of 2% and 22% for predicting no change", "least_change_taken_as_resolved": "4%"}, "mean coordination number": {"bar": "missed, with an error in a change of 13% (15% among films), against a bar of 10% and 69% for predicting no change", "least_change_taken_as_resolved": "17%"}}, "failed": {"refractive index": "an error in a change of 76%, against a bar of 3.5% and 18% for predicting no change"}}, "atoms_in_the_cell": {"B": 8, "C": 87, "H": 6}, "density_g_per_cm3": 3.199, "youngs_modulus_gpa": 763.828, "mean_coordination": 3.853, "mean_bond_length_angstrom": 1.528, "formation_energy_ev_per_atom": 0.519, "pressure_gpa": 19.016, "bulk_modulus_gpa": 389.672, "shear_modulus_gpa": 325.503, "hse06_gap_between_levels_at_gamma_ev": 0.875, "failures": ["It gave no response to a field. Its ε∞ was very uneven or far too large, as a level in the gap can make it, and is left out."], "structure_from_the_learned_potential": {"cubic_cell_side_angstrom": 8.389, "positions_angstrom": {"B": [[4.976, 4.864, 3.779], [2.309, 3.099, 7.819], [0.181, 0.753, 3.831], [0.283, 3.523, 0.724], [7.702, 1.683, 5.988], [4.055, 0.312, 1.353], [2.052, 7.666, 7.265], [2.99, 6.552, 4.497]], "C": [[7.506, 3.967, 6.629], [5.872, 7.798, 6.521], [3.584, 7.365, 6.857], [0.17, 4.844, 4.345], [7.292, 8.159, 6.907], [5.402, 8.311, 5.164], [3.873, 6.259, 3.317], [4.077, 1.735, 5.715], [2.426, 5.023, 6.215], [1.421, 2.851, 4.112], [5.591, 4.922, 2.275], [1.349, 8.289, 2.051], [4.308, 1.399, 7.15], [1.675, 1.173, 5.902], [1.554, 8.311, 3.492], [0.117, 2.829, 6.622], [0.747, 2.659, 7.943], [1.509, 4.36, 3.981], [7.688, 0.531, 8.007], [1.484, 7.046, 4.399], [6.3, 4.693, 4.63], [5.778, 6.698, 0.609], [3.056, 1.625, 7.905], [7.408, 6.951, 4.597], [2.537, 3.511, 6.373], [8.2, 5.123, 0.259], [2.664, 4.92, 4.738], [4.932, 2.768, 0.731], [2.804, 0.725, 3.706], [3.883, 3.23, 5.756], [7.05, 4.42, 8.118], [6.21, 7.751, 4.015], [4.931, 4.397, 1.005], [7.186, 3.377, 1.112], [1.305, 1.076, 1.312], [0.286, 0.697, 5.393], [3.856, 2.828, 3.372], [6.268, 3.636, 5.76], [0.662, 6.002, 2.359], [7.328, 4.165, 3.687], [0.709, 1.174, 8.312], [3.565, 4.8, 1.195], [7.016, 4.476, 2.214], [4.193, 0.362, 2.931], [6.982, 0.397, 3.101], [3.852, 3.943, 4.428], [1.464, 2.692, 5.666], [5.747, 6.256, 6.176], [1.405, 6.868, 0.1], [1.589, 3.745, 1.557], [5.625, 6.437, 2.042], [3.564, 5.828, 7.053], [6.3, 1.823, 2.864], [0.28, 6.305, 3.835], [2.217, 2.18, 1.799], [5.684, 5.226, 8.328], [6.96, 6.82, 1.526], [1.888, 0.811, 7.39], [3.143, 5.464, 2.336], [2.585, 4.032, 0.601], [6.278, 2.164, 1.345], [8.172, 5.053, 5.823], [7.843, 5.609, 1.612], [2.54, 2.141, 3.271], [6.525, 2.272, 5.186], [3.53, 1.817, 0.93], [0.747, 5.808, 7.914], [1.003, 5.654, 6.474], [3.697, 7.765, 5.408], [8.209, 7.752, 5.792], [5.289, 8.194, 0.404], [6.635, 0.713, 0.693], [5.031, 3.716, 6.596], [4.77, 8.291, 7.412], [1.137, 7.082, 5.967], [5.201, 2.555, 7.639], [0.19, 2.239, 3.488], [4.933, 1.632, 3.475], [4.965, 7.282, 3.059], [7.115, 8.239, 1.805], [4.969, 5.233, 7.032], [7.196, 2.663, 3.818], [1.729, 4.861, 2.572], [6.911, 5.825, 5.39], [1.183, 7.063, 1.45], [5.284, 1.407, 4.936], [3.01, 0.754, 5.195]], "H": [[5.034, 6.314, 5.352], [3.288, 7.85, 1.062], [0.22, 2.398, 2.426], [3.226, 5.758, 8.073], [6.233, 2.254, 7.532], [4.048, 3.29, 2.437]]}}, "structure_relaxed_by_dft": {"cubic_cell_side_angstrom": 8.389, "positions_angstrom": {"B": [[5.074, 4.72, 3.801], [2.3, 3.119, 7.824], [0.184, 0.759, 3.881], [0.263, 3.471, 0.734], [7.705, 1.674, 6.026], [4.166, 8.355, 1.45], [2.054, 7.665, 7.252], [2.985, 6.69, 4.451]], "C": [[7.521, 3.962, 6.627], [5.864, 7.794, 6.517], [3.577, 7.371, 6.86], [0.186, 4.847, 4.359], [7.28, 8.154, 6.9], [5.38, 8.308, 5.156], [3.734, 6.359, 3.247], [4.086, 1.739, 5.715], [2.453, 5.049, 6.202], [1.427, 2.861, 4.121], [5.603, 4.907, 2.286], [1.339, 8.311, 2.05], [4.338, 1.386, 7.159], [1.695, 1.184, 5.906], [1.529, 8.327, 3.499], [0.13, 2.832, 6.622], [0.765, 2.664, 7.95], [1.514, 4.359, 3.979], [7.68, 0.561, 7.983], [1.464, 7.046, 4.425], [6.33, 4.68, 4.637], [5.804, 6.666, 0.597], [3.091, 1.523, 7.919], [7.405, 6.953, 4.593], [2.57, 3.522, 6.357], [8.183, 5.167, 0.243], [2.698, 4.911, 4.704], [4.92, 2.815, 0.707], [2.773, 0.767, 3.701], [3.906, 3.231, 5.748], [7.058, 4.4, 8.121], [6.199, 7.755, 4.004], [4.938, 4.412, 1.011], [7.171, 3.377, 1.094], [1.274, 1.091, 1.322], [0.296, 0.706, 5.415], [3.869, 2.829, 3.365], [6.287, 3.628, 5.764], [0.645, 6.005, 2.369], [7.357, 4.151, 3.687], [0.73, 1.176, 8.305], [3.559, 4.803, 1.21], [7.031, 4.463, 2.211], [4.129, 0.474, 2.884], [6.973, 0.403, 3.106], [3.892, 3.935, 4.414], [1.465, 2.694, 5.677], [5.734, 6.254, 6.165], [1.425, 6.873, 0.113], [1.53, 3.743, 1.582], [5.651, 6.401, 2.035], [3.572, 5.821, 7.055], [6.298, 1.824, 2.864], [0.271, 6.303, 3.839], [2.135, 2.254, 1.809], [5.68, 5.231, 8.328], [6.972, 6.823, 1.511], [1.895, 0.806, 7.397], [3.092, 5.457, 2.32], [2.587, 4.01, 0.634], [6.25, 2.152, 1.344], [8.179, 5.056, 5.833], [7.849, 5.608, 1.616], [2.532, 2.172, 3.273], [6.534, 2.252, 5.193], [3.354, 2.219, 0.764], [0.768, 5.785, 7.918], [1.009, 5.651, 6.473], [3.713, 7.797, 5.393], [8.191, 7.755, 5.794], [5.319, 8.164, 0.406], [6.629, 0.706, 0.688], [5.049, 3.72, 6.586], [4.771, 8.276, 7.41], [1.119, 7.092, 5.979], [5.213, 2.567, 7.633], [0.197, 2.226, 3.511], [4.926, 1.654, 3.469], [4.965, 7.216, 3.034], [7.142, 8.243, 1.807], [4.975, 5.225, 7.03], [7.205, 2.656, 3.825], [1.688, 4.874, 2.568], [6.918, 5.828, 5.393], [1.178, 7.077, 1.446], [5.287, 1.401, 4.932], [3.015, 0.781, 5.193]], "H": [[5.04, 6.315, 5.343], [3.289, 7.663, 1.109], [0.213, 2.369, 2.443], [3.21, 5.742, 8.065], [6.246, 2.27, 7.558], [4.07, 3.285, 2.435]]}}, "run_times": ["melt and quenches on learned NEPs in LAMMPS, and an anneal on PET-MAD-S 1.6, 6 runs (101 to 107 atoms): 6,549 to 6,856 s each on 4 vCPUs (AMD EPYC).", "r²SCAN+rVV10 relaxation in VASP, 6 runs (101 to 107 atoms): 243 to 793 s each on 16 vCPUs (AMD EPYC, Intel Xeon).", "r²SCAN response to a field in VASP, 4 runs (101 to 102 atoms): 374 to 1,227 s each on 16 vCPUs (AMD EPYC, Intel Xeon).", "r²SCAN+rVV10 force constants in VASP, 2 runs (101 to 102 atoms): 456 to 496 s each on 16 vCPUs (AMD EPYC).", "r²SCAN+rVV10 elastic constants in VASP, 5 runs (101 to 107 atoms): 485 to 866 s each on 16 vCPUs (AMD EPYC, Intel Xeon).", "HSE06 levels in VASP, 4 runs (101 to 102 atoms): 43 to 85 s each on 16 vCPUs (AMD EPYC, Intel Xeon).", "r²SCAN optical spectrum in VASP, 4 runs (101 to 102 atoms): 158 to 276 s each on 16 vCPUs (AMD EPYC, Intel Xeon).", "r²SCAN+rVV10 force constants in VASP, with no result, 2 runs: 312 to 331 s each on 16 vCPUs (Intel Xeon).", "r²SCAN+rVV10 elastic constants in VASP, with no result: 475 s on 16 vCPUs (AMD EPYC)."]}